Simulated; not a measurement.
{"formula": "K", "space_group": "Im-3m", "property": "the elastic constants, and the bulk, shear and Young's moduli", "method": {"name": "small strains, starting from the crystal as relaxed in rVV10", "program": "VASP 6.6.1", "run_in": "rVV10", "as_run": ["VASP strained the relaxed crystal, in rVV10."], "in_general": "The cell is strained slightly along each independent direction, its atoms are relaxed, and the elastic constants are read from the stresses, in the ground state's own method and magnetic order. The moduli are Hill's means for a dense polycrystal at 0 K. They say how a perfect crystal gives at first, and nothing of when it yields or breaks. Our DFT code, VASP or ABINIT gives the forces and stresses, and our own scripts fit the constants to them. Outside our DFT code they also relax the atoms, and they correct VASP's stress for its cutoff."}, "notes": ["VASP strained the relaxed crystal, in rVV10."], "caution": "Some of these results are doubtful; see the notes after them.", "structure": {"cell": {"a": 5.135}, "sites": [["K", "2a", 0, 0, 0]], "relaxed_in": "rVV10", "starting_structure": "a measured one from the Crystallography Open Database"}, "values": {"bulk_modulus_in_GPa": 4.2, "shear_modulus_in_GPa": 1.4, "Young's_modulus_in_GPa": 3.7}, "notes_on_the_results": {"notes": ["Elastic constants in GPa (atoms relaxed under strains of about 2%): C₁₁ = 4.7, C₁₂ = 3.9, C₄₄ = 3.0.", "A polycrystal, by Hill's mean: bulk modulus 4.2 GPa, shear modulus 1.4 GPa, Young's modulus 3.7 GPa, Poisson's ratio 0.35. The crystal is so anisotropic that the mean is only a rough guide, since Reuss's and Voigt's bounds put the shear modulus between 0.8 and 2.0 GPa."]}, "run_times": {"this_calculation": ["The learned potential PET-OMat, finite-difference Hessian to precondition DFT's relaxation, 2 runs (1 atom): 1 s each on 4 vCPUs (AMD EPYC).", "VASP, rVV10 relaxation in a fixed cell for the elastic constants, 2 runs (1 atom, 18×18×18 k-mesh, 1 step): 3.1 to 3.7 min each on 4 vCPUs (AMD EPYC).", "Together these used 27 vCPU-minutes."]}}